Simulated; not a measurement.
{"formula": "Ni3S4", "space_group": "Fd-3m", "property": "relaxed structure and ground state", "method": {"name": "BLYP", "program": "dft", "in_general": "The crystal is relaxed with density functional theory in a plane-wave PAW code, using BLYP, a GGA functional, with spin. DFT starts from a learned potential's guess (PET-MAD or PET-OMat) where that lies near the starting structure, and from the starting structure too where the guess goes far. A few collinear magnetic orders are tried wherever a moment survives, and the relaxation keeps the starting symmetry unless such an order lowers it. All this is at 0 K, for perfectly ordered crystals, without zero-point energy, spin–orbit coupling, a Hubbard U or long-range dispersion forces."}, "structure": {"origin_choice": 2, "cell": {"a": 9.671}, "sites": [["Ni", "8a", 0.125, 0.125, 0.125], ["Ni", "16d", 0.5, 0.5, 0.5], ["S", "32e", 0.2586, 0.2586, 0.2586]], "relaxed_in": "BLYP", "starting_structure": "a measured one from the Crystallography Open Database", "before_relaxation": {"space_group": "Fd-3m", "origin_choice": 2, "cell": {"a": 9.457}, "sites": [["Ni", "8a", 0.125, 0.125, 0.125], ["Ni", "16d", 0.5, 0.5, 0.5], ["S", "32e", 0.26, 0.26, 0.26]]}}, "values": {"volume_Å3_per_atom": 16.15, "density_g_per_cm3": 4.47, "formation_energy_eV_per_atom": -0.349, "band_gap_eV": 0.0, "magnetic_order": "none"}, "measured": ["Measured at an unlisted temperature: a = 9.457 Å (Arkiv for Mineralogi och Geologi 24, 1, 1947; COD 9009863). Cells that old were often given in kX units, and so may be 0.2% too short. The relaxed volume is 6.9% larger. In the measured cell, the relaxed fractional coordinates put every atom within 0.03 Å of its measured place."], "notes_on_the_results": {"notes": ["Relaxed Ni₃S₄: space group Fd-3m, 14 atoms in the primitive cell, 16.15 Å³ per atom, 4.47 g/cm³", "Neighbours: Ni1 has 4 S at 2.24 Å [NiS₄ tetrahedron]. Ni2 has 6 S at 2.34 Å [NiS₆ octahedron, angles 86 to 94°]. S has 4 Ni (1 at 2.24 and 3 at 2.34 Å). The shortest Ni–Ni distance is 3.42 Å.", "Formation energy: −0.349 eV per atom, from ferromagnetic fcc Ni (space group Fm-3m) and orthorhombic S₈ (space group Fddd).", "Magnetism: no moments. No lower state came from starting with parallel or opposed spins.", "Band gap (BLYP): none, so it is a metal. The density of states at the Fermi level, averaged over about 0.1 eV, is 0.67 per eV per atom."]}, "run_times": {"this_calculation": ["BLYP single point, 12 runs (14 atoms): from 4 s (5×5×5 k-mesh, light settings) to 15 s (5×5×5 k-mesh, spin-polarised, light settings) on 4 vCPUs (AMD EPYC), summing to 88 s.", "BLYP single point, 3 runs (28 atoms, 108 k-points, spin-polarised, light settings): 16 to 26 s each on 16 vCPUs, summing to 61 s.", "BLYP relaxation (14 atoms, 6×6×6 k-mesh, 5 steps): 7 s on 4 vCPUs (AMD EPYC).", "BLYP single point with band energies (14 atoms, 6×6×6 k-mesh, bands at 45 k-points): 9 s on 4 vCPUs (AMD EPYC).", "Together these used 23 vCPU-minutes."]}}